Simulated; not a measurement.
{"series": "Al0.67Sc0.33N with 8 X on cation sites, in a cell of 48 formula units, as a film at +3% strain", "what_changes": "the element X", "about": "These values are gathered from the members' own records, and the series may have further members that aren't given here. A pair of members is compared in the methods that have both. The methods disagree on it if two put it in opposite orders, each by more than any stated margin, and it's otherwise too close to tell if one is within that margin. Signs are counted likewise. A percentage is null where the mean size is within the margin. Agreement between methods doesn't show that they're right.", "quantities": [{"quantity": "the wurtzite phase's gap, in eV", "methods_and_checks": ["DFT, from structures that the learned potential PET-MAD proposed. Each semilocal functional has its own relaxations, and any other method is a single point on those of r²SCAN+rVV10. A film is a bulk cell, strained from its own composition's stress-free wurtzite phase. The gap counts a defect's level. The nearest checks against measurements follow. The HSE06 gap, against AlScN, AlBN, AlYN and ZnMgO films: 12% off on 13 values (mark 10%); the changes are 39% off; 7 of 8 go the right way. This missed our marks."], "members": [{"member": "B", "r²SCAN+rVV10": 2.28, "r²SCAN": 2.29, "PBEsol": 1.89, "LDA": 1.83, "HSE06": 3.14}, {"member": "Y", "r²SCAN+rVV10": 2.31, "r²SCAN": 2.43, "PBEsol": 1.66, "LDA": 1.53, "HSE06": 3.08}, {"member": "La", "r²SCAN+rVV10": 2.35, "r²SCAN": 2.37, "PBEsol": 1.97, "LDA": 1.96, "HSE06": 3.09}, {"member": "Ga", "r²SCAN+rVV10": 2.96, "r²SCAN": 3.03, "PBEsol": 2.46, "LDA": 2.37, "HSE06": 3.82}], "agreement": {"margin": 0.03, "all methods": {"on_each_member's_sign": {"agree": 4, "disagree": 0}, "on_each_pair's_order": {"agree": 3, "disagree": 3}}, "r²SCAN against r²SCAN+rVV10": {"on_each_member's_sign": {"agree": 4, "disagree": 0}, "on_each_pair's_order": {"agree": 4, "disagree": 1, "too_close_to_tell": 1}, "mean_difference": 0.055, "mean_absolute_difference_as_percent_of_the_mean_size": 2.2, "mean_absolute_difference_in_changes_between_members_as_percent_of_their_mean_size": 18.3}, "PBEsol against r²SCAN+rVV10": {"on_each_member's_sign": {"agree": 4, "disagree": 0}, "on_each_pair's_order": {"agree": 5, "disagree": 0, "too_close_to_tell": 1}, "mean_difference": -0.48, "mean_absolute_difference_as_percent_of_the_mean_size": 19.4, "mean_absolute_difference_in_changes_between_members_as_percent_of_their_mean_size": 44.2}, "LDA against r²SCAN+rVV10": {"on_each_member's_sign": {"agree": 4, "disagree": 0}, "on_each_pair's_order": {"agree": 5, "disagree": 0, "too_close_to_tell": 1}, "mean_difference": -0.552, "mean_absolute_difference_as_percent_of_the_mean_size": 22.3, "mean_absolute_difference_in_changes_between_members_as_percent_of_their_mean_size": 63.0}, "HSE06 against r²SCAN+rVV10": {"on_each_member's_sign": {"agree": 4, "disagree": 0}, "on_each_pair's_order": {"agree": 3, "disagree": 1, "too_close_to_tell": 2}, "mean_difference": 0.807, "mean_absolute_difference_as_percent_of_the_mean_size": 32.6, "mean_absolute_difference_in_changes_between_members_as_percent_of_their_mean_size": 21.6}}}, {"quantity": "the barrier to uniform reversal by the layered hexagonal structure, in meV per formula unit", "methods_and_checks": ["DFT, from structures that the learned potential PET-MAD proposed. Each semilocal functional has its own relaxations, and any other method is a single point on those of r²SCAN+rVV10. A film is a bulk cell, strained from its own composition's stress-free wurtzite phase. A barrier is its top over the starting state, so it leaves out the larger climb from any lower structure on the way. Barriers have no measured values. The nearest checks against measurements follow, for r²SCAN+rVV10. The steepest slope of a uniform reversal's energy against its polarisation, in stress-free cells, against alloy films' coercive fields: 4.0 times as large on 9 values (mark 50%). This missed our marks. In clamped AlScN it's 6 times. Films switch by nuclei and moving walls. That slope's relative changes, against those of coercive fields: the changes are 39% off; 12 of 14 go the right way. This met our marks."], "members": [{"member": "B", "note": "No value, as the reversed state had 5 of its 24 columns turn back."}, {"member": "Y", "note": "Its own record lists a doubt. In PBEsol, the reversed state of the route by the layered hexagonal structure had 1 of its 24 columns turn back. In LDA, the reversed state of the route by the layered hexagonal structure had 1 of its 24 columns turn back.", "r²SCAN+rVV10": 65.5, "r²SCAN": 75.2, "HSE06": 63.6}, {"member": "La", "r²SCAN+rVV10": 143.5, "r²SCAN": 149.9, "PBEsol": 110.6, "LDA": 109.1, "HSE06": 145.6}, {"member": "Ga", "r²SCAN+rVV10": 105.8, "r²SCAN": 116.7, "PBEsol": 77.5, "LDA": 70.4, "HSE06": 108.6}], "agreement": {"margin": 2.0, "all methods": {"on_each_member's_sign": {"agree": 3, "disagree": 0}, "on_each_pair's_order": {"agree": 3, "disagree": 0}}, "r²SCAN against r²SCAN+rVV10": {"on_each_member's_sign": {"agree": 3, "disagree": 0}, "on_each_pair's_order": {"agree": 3, "disagree": 0}, "mean_difference": 9.0, "mean_absolute_difference_as_percent_of_the_mean_size": 8.6, "mean_absolute_difference_in_changes_between_members_as_percent_of_their_mean_size": 5.8}, "HSE06 against r²SCAN+rVV10": {"on_each_member's_sign": {"agree": 3, "disagree": 0}, "on_each_pair's_order": {"agree": 3, "disagree": 0}, "mean_difference": 1.0, "mean_absolute_difference_as_percent_of_the_mean_size": 2.2, "mean_absolute_difference_in_changes_between_members_as_percent_of_their_mean_size": 6.0}, "PBEsol against r²SCAN+rVV10": {"on_each_member's_sign": {"agree": 2, "disagree": 0}, "on_each_pair's_order": {"agree": 1, "disagree": 0}, "mean_difference": -30.6, "mean_absolute_difference_as_percent_of_the_mean_size": 24.5, "mean_absolute_difference_in_changes_between_members_as_percent_of_their_mean_size": 12.2}, "LDA against r²SCAN+rVV10": {"on_each_member's_sign": {"agree": 2, "disagree": 0}, "on_each_pair's_order": {"agree": 1, "disagree": 0}, "mean_difference": -34.9, "mean_absolute_difference_as_percent_of_the_mean_size": 28.0, "mean_absolute_difference_in_changes_between_members_as_percent_of_their_mean_size": 2.7}}}, {"quantity": "the barrier on the lowest free path found, in meV per formula unit", "methods_and_checks": ["DFT, from structures that the learned potential PET-MAD proposed. Each semilocal functional has its own relaxations, and any other method is a single point on those of r²SCAN+rVV10. A film is a bulk cell, strained from its own composition's stress-free wurtzite phase. A barrier is its top over the starting state, so it leaves out the larger climb from any lower structure on the way. On a free path the rows of atoms needn't reverse in step, so its barrier depends on the cell's size. The main method is r²SCAN+rVV10. The other methods have only the saddle that is highest in the main one. Barriers have no measured values. The nearest checks against measurements follow, for r²SCAN+rVV10. The steepest slope of a uniform reversal's energy against its polarisation, in stress-free cells, against alloy films' coercive fields: 4.0 times as large on 9 values (mark 50%). This missed our marks. In clamped AlScN it's 6 times. Films switch by nuclei and moving walls. That slope's relative changes, against those of coercive fields: the changes are 39% off; 12 of 14 go the right way. This met our marks."], "members": [{"member": "B", "note": "No value, for a reason that its own record gives."}, {"member": "Y", "r²SCAN+rVV10": 22.7, "r²SCAN": 23.3, "PBEsol": 18.0, "LDA": 17.1, "HSE06": 21.9}, {"member": "La", "r²SCAN+rVV10": 23.5, "r²SCAN": 21.4, "PBEsol": 21.6, "LDA": 22.2, "HSE06": 20.1}, {"member": "Ga", "r²SCAN+rVV10": 50.8, "r²SCAN": 51.0, "PBEsol": 45.0, "LDA": 44.2, "HSE06": 49.7}], "agreement": {"margin": 2.0, "all methods": {"on_each_member's_sign": {"agree": 3, "disagree": 0}, "on_each_pair's_order": {"agree": 2, "disagree": 0, "too_close_to_tell": 1}}, "r²SCAN against r²SCAN+rVV10": {"on_each_member's_sign": {"agree": 3, "disagree": 0}, "on_each_pair's_order": {"agree": 2, "disagree": 0, "too_close_to_tell": 1}, "mean_difference": -0.433, "mean_absolute_difference_as_percent_of_the_mean_size": 3.0, "mean_absolute_difference_in_changes_between_members_as_percent_of_their_mean_size": 9.6}, "PBEsol against r²SCAN+rVV10": {"on_each_member's_sign": {"agree": 3, "disagree": 0}, "on_each_pair's_order": {"agree": 2, "disagree": 0, "too_close_to_tell": 1}, "mean_difference": -4.13, "mean_absolute_difference_as_percent_of_the_mean_size": 12.8, "mean_absolute_difference_in_changes_between_members_as_percent_of_their_mean_size": 13.9}, "LDA against r²SCAN+rVV10": {"on_each_member's_sign": {"agree": 3, "disagree": 0}, "on_each_pair's_order": {"agree": 2, "disagree": 0, "too_close_to_tell": 1}, "mean_difference": -4.5, "mean_absolute_difference_as_percent_of_the_mean_size": 13.9, "mean_absolute_difference_in_changes_between_members_as_percent_of_their_mean_size": 18.9}, "HSE06 against r²SCAN+rVV10": {"on_each_member's_sign": {"agree": 3, "disagree": 0}, "on_each_pair's_order": {"agree": 2, "disagree": 0, "too_close_to_tell": 1}, "mean_difference": -1.77, "mean_absolute_difference_as_percent_of_the_mean_size": 5.5, "mean_absolute_difference_in_changes_between_members_as_percent_of_their_mean_size": 9.3}}}, {"quantity": "the polarisation that reverses by the layered hexagonal structure, in μC/cm²", "methods_and_checks": ["DFT, from structures that the learned potential PET-MAD proposed. Each semilocal functional has its own relaxations, and any other method is a single point on those of r²SCAN+rVV10. A film is a bulk cell, strained from its own composition's stress-free wurtzite phase. The nearest checks against measurements follow, for r²SCAN+rVV10. The polarisation, against the remanent one of AlScN, AlBN, AlYN, AlGdN, GaScN and ZnMgO films: 7% off on 15 values (mark 10%); the changes are 37% off; 6 of 6 go the right way. This met our marks."], "members": [{"member": "B", "note": "No value, as the reversed state had 5 of its 24 columns turn back."}, {"member": "Y", "note": "Its own record lists a doubt. In PBEsol, the reversed state of the route by the layered hexagonal structure had 1 of its 24 columns turn back. In LDA, the reversed state of the route by the layered hexagonal structure had 1 of its 24 columns turn back.", "r²SCAN+rVV10": 64.0, "r²SCAN": 67.0}, {"member": "La", "r²SCAN+rVV10": 77.4, "r²SCAN": 78.2, "PBEsol": 73.9, "LDA": 74.0}, {"member": "Ga", "r²SCAN+rVV10": 90.9, "r²SCAN": 92.7, "PBEsol": 87.7, "LDA": 86.6}], "agreement": {"margin": 0.3, "all methods": {"on_each_member's_sign": {"agree": 3, "disagree": 0}, "on_each_pair's_order": {"agree": 3, "disagree": 0}}, "r²SCAN against r²SCAN+rVV10": {"on_each_member's_sign": {"agree": 3, "disagree": 0}, "on_each_pair's_order": {"agree": 3, "disagree": 0}, "mean_difference": 1.87, "mean_absolute_difference_as_percent_of_the_mean_size": 2.4, "mean_absolute_difference_in_changes_between_members_as_percent_of_their_mean_size": 8.2}, "PBEsol against r²SCAN+rVV10": {"on_each_member's_sign": {"agree": 2, "disagree": 0}, "on_each_pair's_order": {"agree": 1, "disagree": 0}, "mean_difference": -3.35, "mean_absolute_difference_as_percent_of_the_mean_size": 4.0, "mean_absolute_difference_in_changes_between_members_as_percent_of_their_mean_size": 2.2}, "LDA against r²SCAN+rVV10": {"on_each_member's_sign": {"agree": 2, "disagree": 0}, "on_each_pair's_order": {"agree": 1, "disagree": 0}, "mean_difference": -3.85, "mean_absolute_difference_as_percent_of_the_mean_size": 4.6, "mean_absolute_difference_in_changes_between_members_as_percent_of_their_mean_size": 6.7}}}]}